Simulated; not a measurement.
{"formula": "Co2O3F", "space_group": "Cmcm", "property": "relaxed structure and formation energy", "method": {"name": "r²SCAN+U (U = 2.3 eV on Co)", "program": "dft", "known_error": "On oxides and halides with a U in our tests, it missed measured formation enthalpies by 0.03 eV per atom and volumes by 1% on average. Its competing phases and elements may have used any of our builds. Put on one zero, their energies agreed within 0.13 meV per atom in nine of ten, but about one magnetic run in fifty ended in another state."}, "notes": ["A learned potential took the relaxation's first steps, and DFT finished it. No distortion of lower symmetry was looked for, except any that an order of spins or orbitals brings, so the crystal may be unstable against one.", "The hull is built from a list of measured and predicted phases of these elements, in the same method. Most of those were relaxed by a learned potential and then loosely by DFT, which in a few left the potential's cell as it was.", "The energies of the metals with a U, and of O₂, F₂ and Cl₂, each have a shift that is fitted to measured formation enthalpies.", "In our tests on fluorides of Cr and Co, the method favoured the metal's higher valence by about 0.2 eV per metal atom, which bears on the energy above the hull.", "A label such as Co1 counts that element's sites, in the structure's order.", "The formation energy is relative to Co's fitted energy, O₂'s fitted energy and F₂'s fitted energy.", "r²SCAN+U can choose the wrong magnetic order, or give one to a crystal that really has none."], "caution": "Some of these results are doubtful; see the notes after them.", "structure": {"cell": {"a": 5.945, "b": 6.26, "c": 11.784}, "sites": [["Co", "4a", 0, 0, 0], ["Co", "4c", 0, 0.0047, 0.25], ["Co", "8f", 0, 0.473, 0.1241], ["O", "8e", 0.3057, 0, 0], ["O", "8f", 0, 0.1909, 0.1218], ["O", "8g", 0.197, 0.4774, 0.25], ["F", "8f", 0, 0.2243, 0.6286]], "relaxed_in": "r²SCAN+U (U = 2.3 eV on Co)", "before_relaxation": {"source": "a calculated one from the Materials Project", "space_group": "Cmcm", "cell": {"a": 6.015, "b": 6.57, "c": 12.162}, "sites": [["Co", "4a", 0, 0, 0], ["Co", "4c", 0, 0.0031, 0.25], ["Co", "8f", 0, 0.464, 0.1241], ["O", "8e", 0.2941, 0, 0], ["O", "8f", 0, 0.1812, 0.1233], ["O", "8g", 0.2069, 0.4845, 0.25], ["F", "8f", 0, 0.2163, 0.6267]]}}, "values": {"formation_energy_eV_per_atom": -1.167, "energy_above_hull_meV_per_atom": 188, "band_gap_eV": 0.0, "states_at_fermi_level_per_eV_per_atom": 0.02, "unenhanced_sommerfeld_coefficient_mJ_per_K2_per_mol_of_atoms": 0.05, "density_g_per_cm3": 5.6, "volume_Å3_per_atom": 9.14, "magnetic_order": "antiferromagnetic", "kind_of_order_is_decided_in_this_method": false, "net_moment_μB_per_formula_unit": 0.0, "dimensions_of_bonding": 3, "is_polar": false, "nearest_neighbours_Å": {"Co–O": 1.77, "Co–F": 1.9}, "neighbours": {"Co1 and Co2": "4 O at 1.81 to 1.91 Å and 2 F at 2.02 to 2.07 Å [CoO₄F₂ octahedron, uneven bonds, angles 83 to 105°]", "Co3": "5 O (1 at 1.77, 2 at 1.87 and 2 at 1.89 Å) and 1 F at 1.90 Å [CoO₅F octahedron, angles 76 to 103°]", "O1, O2 and O3": "3 Co at 1.77 to 1.91 Å", "F": "3 Co (1 at 1.90, 1 at 2.02 and 1 at 2.07 Å)"}, "shortest_distances_of_other_pairs_Å": {"Co–Co": 2.94}, "lowest_mixture_of_other_formulas": [{"formula": "Co3O4", "space_group": "Fd-3m", "share_of_atoms": 0.583, "formation_energy_eV_per_atom": -1.309, "structure_is_from": "the Materials Project"}, {"formula": "CoF2", "space_group": "P4_2/mnm", "share_of_atoms": 0.25, "formation_energy_eV_per_atom": -2.363, "structure_is_from": "the Materials Project"}, {"formula": "O2", "share_of_atoms": 0.167}], "energy_above_that_mixture_meV_per_atom": 188}, "notes_on_the_results": {"notes": ["The states at the Fermi level are averaged over about 0.1 eV. The mesh of k-points doesn't resolve so few, so they and the Sommerfeld coefficient are only rough.", "Through their 4 O and 2 F, Co1 and Co2 each share edges with 2 Co, and corners with 8 Co (Co–O/F–Co 127 to 137°). Through its 5 O and 1 F, Co3 shares edges with 2 Co, and corners with 8 Co (Co–O/F–Co 127 to 137°).", "Another structure of this formula, one from the Materials Project in space group C2/m, lies 18 meV per atom below the crystal. That structure has a formation energy of −1.184 eV per atom and 9.2 Å³ per atom, and is listed with 12 atoms in its primitive cell. On its own mesh of k-points, that structure's gap is zero in r²SCAN+U (a full calculation may find another magnetic order, and a gap that differs by about 1 eV).", "The magnetic order is undecided, since the lowest states are too close to rank with confidence.", "Occupations of the d shells' natural orbitals, out of 1 for each spin, with U = 2.3 eV on Co: Co1, majority 0.99 × 2, 0.98 × 2, 0.57 and minority 0.98, 0.92, 0.34, 0.20, 0.13; Co2, majority 0.99 × 2, 0.98, 0.97, 0.54 and minority 0.99, 0.92, 0.32, 0.22, 0.18; Co3, majority 0.99 × 2, 0.98, 0.48 × 2 and minority 0.99, 0.98, 0.44, 0.38, 0.37.", "The electrons with a U may settle in several states, and this is the lowest that a search found in this cell.", "Any gap is under 0.05 eV, as the valence and conduction bands touch or nearly do. They are at most 0.03 eV apart.", "The crystal comes out as a metal with its U, which suits insulators: a U favours moments, and an order of charges or orbitals that would open a gap can be missed."]}, "run_times": {"relaxation_and_ground_state": ["The learned potential PET-OMat, first guess at the structure, which DFT may not use (24 atoms): 11 s on 4 vCPUs (AMD EPYC).", "r²SCAN+U single point, 9 runs (24 atoms): from 12 s (100 k-points, light settings) to 72 s (36 k-points, spin-polarised) on 4 vCPUs (AMD EPYC), summing to 5.8 min.", "r²SCAN+U single point, 69 runs (spin-polarised): from 8 s (48 atoms, 18 k-points, light settings) to 65 s (48 atoms, 216 k-points) on 16 vCPUs, summing to 29 min.", "r²SCAN+U search for the lowest filling of the orbitals, 3 runs (spin-polarised, light settings): from 71 s (48 atoms, 8 k-points) to 12 min (24 atoms, 16 k-points) on 4 vCPUs (AMD EPYC), summing to 23 min.", "r²SCAN+U relaxation, 6 runs: from 22 s (24 atoms, 216 k-points, 6 steps) to 66 s (24 atoms, 216 k-points, spin-polarised, 12 steps) on 16 vCPUs, summing to 4.3 min.", "r²SCAN+U single point with band energies, 2 runs (48 atoms, 216 k-points, spin-polarised): 34 s (bands at 8 k-points) and 2.0 min (bands at 110 k-points) on 16 vCPUs (AMD EPYC).", "Together these used 12 vCPU-hours."]}}